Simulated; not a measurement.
{"series": "Wet etching of Si(OH)₃–C(SiH₃)₃, with 3 further water molecules", "what_changes": "the etchant", "about": "These values are gathered from the members' own records, and the series may have further members that aren't given here. A pair of members is compared in the methods that have both. The methods disagree on it if two put it in opposite orders, each by more than any stated margin, and it's otherwise too close to tell if one is within that margin. Signs are counted likewise. A percentage is null where the mean size is within the margin. Agreement between methods doesn't show that they're right.", "quantities": [{"quantity": "the free-energy barrier at 25 °C, in kJ/mol, as the largest rise from the separate reactants, their complex or an intermediate", "methods_and_checks": ["Each cluster is a free molecule, whose name gives the bond that breaks after a dash, or as atoms 1 and 2 of its SMILES, and one step's rate isn't a film's etch rate. The functionals' values are def2-TZVPD single points by PySCF 2.15.1, in SMD water unless another continuum is named, on B3LYP-D4's structures, which a learned potential proposed, and with B3LYP-D4's vibrations. Any CCSD(T) is Psi4 1.11's DLPNO, with MP2's correction to the basis limit and ωB97M-V's solvation. The separate reactants are the cluster alone, and the etchant with its waters, each at 1 mol/L but for water, which is pure. Every method's barrier is along the path whose top is the lowest found by ωB97M-V, though it may start from a minimum beside that path, and every method's highest free energy is on that same path, which needn't be the lowest by the other methods. These calculations missed their check against measurements. ωB97M-V's barriers are 13 kJ/mol (17%) off on average for molecules in water, and order 49 of 53 clearly different pairs rightly, but its differences are about as far off as the measured ones are large. Against films' etch rates it's 27 kJ/mol (30%) off for Si, Ge and their compounds, and 44 (54%) too low for metals' oxides. It orders only 24 of 35 clear pairs of films rightly, and wrongly makes nitride faster than silica in dilute HF, and Ge slower than Si in H₂O₂.", {"for": ["OH⁻", "H₃O⁺ (hydrolysis)"], "about": "Water's own path also runs in such a bath, so a barrier above water's doesn't mean that this etchant slows the step."}, {"for": ["H₃O⁺ (hydrolysis)"], "about": "H₃O⁺ has to stay beside the bond, and one of its own few waters attacks, so its barrier is probably higher than in a bath. "}], "members": [{"member": "water", "note": "Direct.", "ωB97M-V": 126.4, "PBE0-D3(BJ)": 117.8, "r²SCAN-D4": 108.8, "LC-ωPBE-D3(BJ)": 135.2, "ωB97M-V in C-PCM": 134.5}, {"member": "OH⁻", "note": "Associative.", "ωB97M-V": 63.4, "PBE0-D3(BJ)": 68.0, "r²SCAN-D4": 65.9, "LC-ωPBE-D3(BJ)": 72.2, "ωB97M-V in C-PCM": 62.3}, {"member": "H₃O⁺ (hydrolysis)", "note": "Associative. Its record lists a doubt.", "PBE0-D3(BJ)": 169.0, "r²SCAN-D4": 161.5, "LC-ωPBE-D3(BJ)": 186.9, "ωB97M-V in C-PCM": 197.2}, {"member": "HF", "note": "Associative. Its record lists a doubt.", "ωB97M-V": 108.6, "PBE0-D3(BJ)": 101.8, "r²SCAN-D4": 91.5, "LC-ωPBE-D3(BJ)": 122.1, "ωB97M-V in C-PCM": 123.0}, {"member": "F⁻", "note": "Associative.", "ωB97M-V": 77.0, "PBE0-D3(BJ)": 78.0, "r²SCAN-D4": 70.4, "LC-ωPBE-D3(BJ)": 97.7, "ωB97M-V in C-PCM": 69.5}, {"member": "HF₂⁻", "note": "Associative.", "ωB97M-V": 93.2, "PBE0-D3(BJ)": 88.3, "r²SCAN-D4": 76.3, "LC-ωPBE-D3(BJ)": 111.8, "ωB97M-V in C-PCM": 87.8}]}, {"quantity": "the path's highest free energy above the separate reactants at 25 °C, in kJ/mol", "methods_and_checks": ["Each cluster is a free molecule, whose name gives the bond that breaks after a dash, or as atoms 1 and 2 of its SMILES, and one step's rate isn't a film's etch rate. The functionals' values are def2-TZVPD single points by PySCF 2.15.1, in SMD water unless another continuum is named, on B3LYP-D4's structures, which a learned potential proposed, and with B3LYP-D4's vibrations. Any CCSD(T) is Psi4 1.11's DLPNO, with MP2's correction to the basis limit and ωB97M-V's solvation. The separate reactants are the cluster alone, and the etchant with its waters, each at 1 mol/L but for water, which is pure. Every method's barrier is along the path whose top is the lowest found by ωB97M-V, though it may start from a minimum beside that path, and every method's highest free energy is on that same path, which needn't be the lowest by the other methods. These calculations missed their check against measurements. ωB97M-V's barriers are 13 kJ/mol (17%) off on average for molecules in water, and order 49 of 53 clearly different pairs rightly, but its differences are about as far off as the measured ones are large. Against films' etch rates it's 27 kJ/mol (30%) off for Si, Ge and their compounds, and 44 (54%) too low for metals' oxides. It orders only 24 of 35 clear pairs of films rightly, and wrongly makes nitride faster than silica in dilute HF, and Ge slower than Si in H₂O₂.", {"for": ["OH⁻", "H₃O⁺ (hydrolysis)"], "about": "Water's own path also runs in such a bath, so a barrier above water's doesn't mean that this etchant slows the step."}, {"for": ["H₃O⁺ (hydrolysis)"], "about": "H₃O⁺ has to stay beside the bond, and one of its own few waters attacks, so its barrier is probably higher than in a bath. "}], "members": [{"member": "water", "ωB97M-V": 126.4, "PBE0-D3(BJ)": 117.8, "r²SCAN-D4": 108.8, "LC-ωPBE-D3(BJ)": 135.2, "ωB97M-V in C-PCM": 134.5}, {"member": "OH⁻", "ωB97M-V": 44.0, "PBE0-D3(BJ)": 46.5, "r²SCAN-D4": 39.8, "LC-ωPBE-D3(BJ)": 58.6, "ωB97M-V in C-PCM": 38.3}, {"member": "H₃O⁺ (hydrolysis)", "PBE0-D3(BJ)": 169.0, "r²SCAN-D4": 161.5, "LC-ωPBE-D3(BJ)": 186.9, "ωB97M-V in C-PCM": 197.2}, {"member": "HF", "ωB97M-V": 108.6, "PBE0-D3(BJ)": 101.8, "r²SCAN-D4": 91.5, "LC-ωPBE-D3(BJ)": 122.1, "ωB97M-V in C-PCM": 123.0}, {"member": "F⁻", "ωB97M-V": 77.0, "PBE0-D3(BJ)": 78.0, "r²SCAN-D4": 66.6, "LC-ωPBE-D3(BJ)": 97.7, "ωB97M-V in C-PCM": 66.2}, {"member": "HF₂⁻", "ωB97M-V": 93.2, "PBE0-D3(BJ)": 88.3, "r²SCAN-D4": 76.3, "LC-ωPBE-D3(BJ)": 111.8, "ωB97M-V in C-PCM": 87.8}]}, {"quantity": "the free energy of the whole reaction with the neutral reagent, between separate molecules with no explicit water at 25 °C, in kJ/mol", "methods_and_checks": ["Each cluster is a free molecule, whose name gives the bond that breaks after a dash, or as atoms 1 and 2 of its SMILES, and one step's rate isn't a film's etch rate. The functionals' values are def2-TZVPD single points by PySCF 2.15.1, in SMD water unless another continuum is named, on B3LYP-D4's structures, which a learned potential proposed, and with B3LYP-D4's vibrations. Any CCSD(T) is Psi4 1.11's DLPNO, with MP2's correction to the basis limit and ωB97M-V's solvation. The separate reactants are the cluster alone, and the etchant with its waters, each at 1 mol/L but for water, which is pure.", "Against eight measured equilibria, ωB97M-V's net reactions are 28 kJ/mol (109%) too favourable for the four in which HF replaces a borate's OH, and 6 (47%) off on average for the rest.", {"for": ["HF"], "about": "Against the NBS tables (Wagman et al., J. Phys. Chem. Ref. Data 11, Suppl. 2, 1982), ωB97M-V in SMD hydrates a lone HF 14 kJ/mol (43%) too weakly, and a water 4 kJ/mol (16%) too strongly, which by itself makes the side with HF too high."}], "members": [{"member": "water", "ωB97M-V": -86.7, "PBE0-D3(BJ)": -81.5, "r²SCAN-D4": -92.1, "LC-ωPBE-D3(BJ)": -76.3, "CCSD(T)": -89.4, "ωB97M-V in C-PCM": -89.4}, {"member": "HF", "ωB97M-V": -120.9, "PBE0-D3(BJ)": -114.3, "r²SCAN-D4": -128.4, "LC-ωPBE-D3(BJ)": -109.3, "CCSD(T)": -124.5, "ωB97M-V in C-PCM": -121.2}], "agreement": {"margin": 4.0, "all methods": {"on_each_member's_sign": {"agree": 2, "disagree": 0}, "on_each_pair's_order": {"agree": 1, "disagree": 0}}, "PBE0-D3(BJ) against ωB97M-V": {"on_each_member's_sign": {"agree": 2, "disagree": 0}, "on_each_pair's_order": {"agree": 1, "disagree": 0}, "mean_difference": 5.9, "mean_absolute_difference_as_percent_of_the_mean_size": 5.7, "mean_absolute_difference_in_changes_between_members_as_percent_of_their_mean_size": 4.1}, "r²SCAN-D4 against ωB97M-V": {"on_each_member's_sign": {"agree": 2, "disagree": 0}, "on_each_pair's_order": {"agree": 1, "disagree": 0}, "mean_difference": -6.45, "mean_absolute_difference_as_percent_of_the_mean_size": 6.2, "mean_absolute_difference_in_changes_between_members_as_percent_of_their_mean_size": 6.1}, "LC-ωPBE-D3(BJ) against ωB97M-V": {"on_each_member's_sign": {"agree": 2, "disagree": 0}, "on_each_pair's_order": {"agree": 1, "disagree": 0}, "mean_difference": 11.0, "mean_absolute_difference_as_percent_of_the_mean_size": 10.6, "mean_absolute_difference_in_changes_between_members_as_percent_of_their_mean_size": 3.5}, "CCSD(T) against ωB97M-V": {"on_each_member's_sign": {"agree": 2, "disagree": 0}, "on_each_pair's_order": {"agree": 1, "disagree": 0}, "mean_difference": -3.15, "mean_absolute_difference_as_percent_of_the_mean_size": 3.0, "mean_absolute_difference_in_changes_between_members_as_percent_of_their_mean_size": 2.6}, "ωB97M-V in C-PCM against ωB97M-V": {"on_each_member's_sign": {"agree": 2, "disagree": 0}, "on_each_pair's_order": {"agree": 1, "disagree": 0}, "mean_difference": -1.5, "mean_absolute_difference_as_percent_of_the_mean_size": 1.4, "mean_absolute_difference_in_changes_between_members_as_percent_of_their_mean_size": 7.0}}}]}